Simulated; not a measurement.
{"formula": "Ti2NbO6", "space_group": "P-31m", "property": "band gap", "method": {"name": "HSE06, without phonons or spin–orbit coupling", "program": "dft", "known_error": "In our tests on seven magnetic oxides of Ti or V, HSE06's gap was 0.9 to 2.2 eV wider than the measured one."}, "notes": ["Whether the gap is direct is judged in the zone of the magnetic cell, which is twice as large as the crystal's primitive cell and folds its bands.", "HSE06 can hold up moments and open a false gap in a compound that is really a metal, as many with one d electron or a mixed valence are.", "The remaining notes are on the crystal's structure and ground state.", "r²SCAN+U can choose the wrong magnetic order, or give one to a crystal that really has none.", "A U can give moments to a compound with one d electron that really has none, as it does the metal SrVO₃, and VO₂, whose ions really pair."], "caution": "The crystal's structure or ground state is in some doubt; see the notes after the results.", "structure": {"cell": {"a": 4.991, "c": 4.469}, "sites": [["Ti", "2c", "1/3", "2/3", 0], ["Nb", "1b", 0, 0, 0.5], ["O", "6k", 0.3286, 0, 0.243]], "relaxed_in": "r²SCAN+U (U = 1.4 eV on Ti)", "starting_structure": "a calculated one from the Alexandria database"}, "values": {"band_gap_eV": 1.09, "gap_type": "indirect", "least_direct_gap_eV": 1.13, "sizes_of_the_largest_moments_within_atomic_spheres_μB": {"Ti": 0.32}}, "ground_state": {"method": "r²SCAN+U", "program": "dft", "energy_above_hull_meV_per_atom": 50, "band_gap_eV": 0.53, "magnetic_order": "antiferromagnetic", "kind_of_order_is_decided_in_this_method": false}, "notes_on_the_results": {"notes": ["The remaining notes are on the crystal's structure and ground state.", "The magnetic order is undecided, since the states that were compared may fill their orbitals differently.", "In its magnetic order, a distortion strains the crystal by up to 1.3% and shifts atoms by up to 0.06 Å, which is averaged out in the structure that is given."]}, "run_times": {"this_property": ["HSE06 single point with band energies (18 atoms, 36 k-points, bands at 5 k-points, spin-polarised): 67 s on 16 vCPUs (AMD EPYC)."]}}